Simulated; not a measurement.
{"formula": "VMo3Cr4", "space_group": "Pmmm", "property": "orbital make-up of the electronic states", "method": {"name": "r²SCAN, with Löwdin's projections of the states", "program": "our DFT code", "known_error": "In our tests on 61 crystals, our DFT code and VASP agreed within 0.05 eV on a centre and 1 point on a share nine times in ten, but another choice of orbitals often changes a share by 10 to 60% of itself, and typically moves a centre by 0.1 eV, or by 0.3 for an early metal's d and 0.7 for a metal's p."}, "notes": ["Our DFT code projects the states on free atoms' orbitals, made orthogonal by Löwdin's method, and our own script averages over energy, so counts and shares are approximate.", "A shell's centre is the mean energy of the middle 80% of its filled states, over all its element's atoms, and its marks are the means around their 10% and 90% points. Its count includes its share of the bonds, so a formally empty shell has one too.", "Energies are from the Fermi level, and states are counted down to −17 eV. A shell may have gaps between its marks, so its centre is a mean and needn't be a level. Weight in a distant band can pull a mark far out, and the centre too.", "Densities of states are of both spins, and are converged to about 5%, except beside narrow peaks and in dips. Those at the Fermi level are averaged over about 0.1 eV, so beside a steep edge they take in its tail.", "The rest of the states lies in shells that aren't named, such as most elements' outer s, or in no orbital, as between the atoms. Most metals' empty p shells aren't projected on, so their neighbours' counts and shares take in part of that weight.", "The remaining notes are on the crystal's structure and ground state.", "r²SCAN puts the magnetic metals Cr, Fe and Co too low in energy beside many of their compounds, so one that has been made can seem unstable, most of all where that element is among its competing phases.", "r²SCAN can give a metal moments that are too large, or that the real one lacks, and can choose the wrong order."], "values": {"filled_shells": {"V 3d": {"electrons_per_atom": 3.8, "centre_eV": -1.78, "lower_mark_eV": -3.6, "upper_mark_eV": -0.6}, "Mo 4d": {"electrons_per_atom": 5.2, "centre_eV": -2.83, "lower_mark_eV": -4.4, "upper_mark_eV": -1.1}, "Cr 3d": {"electrons_per_atom": 5.1, "centre_eV": -2.08, "lower_mark_eV": -3.9, "upper_mark_eV": -0.7}}, "states_at_the_fermi_level_per_eV_per_atom": 0.4, "mean_states_per_eV_per_atom_in_ranges_from_the_fermi_level": {"−1.5 to 0 eV": 1.1, "−0.3 to 0 eV": 0.42, "0 to 0.3 eV": 0.43, "0 to 1.5 eV": 1.01}, "shares_at_the_fermi_level_percent": {"Cr 3d": 42, "Mo 4d": 26, "V 3d": 13, "the rest": 19}, "states_at_the_fermi_level_per_eV_per_atom_of_its_element": {"V 3d": 0.41, "Mo 4d": 0.28, "Cr 3d": 0.33}}, "structure": {"cell": {"a": 2.997, "b": 4.24, "c": 8.464}, "sites": [["V", "1a", 0, 0, 0], ["Mo", "1c", 0, 0, 0.5], ["Mo", "2r", 0, 0.5, 0.2467], ["Cr", "1f", 0.5, 0.5, 0], ["Cr", "1h", 0.5, 0.5, 0.5], ["Cr", "2s", 0.5, 0, 0.2478]], "relaxed_in": "r²SCAN", "starting_structure": "a calculated one from the Alexandria database"}, "ground_state": {"method": "r²SCAN", "program": "our DFT code", "energy_above_hull_meV_per_atom": 160, "magnetic_order": "ferrimagnetic"}, "notes_on_the_results": {"notes": ["Within 1.5 eV of the Fermi level the density of states, per eV and atom and averaged over about 0.1 eV, is highest (2.09) at +1.35 eV. Within 1.5 eV of the Fermi level it is lowest (0.39) at −0.05 eV."]}, "run_times": {"this_property": ["Our DFT code, r²SCAN single point with density of states (8 atoms, 540 k-points, 2,816-point k-mesh for the density of states, spin-polarised): 47 s on 16 vCPUs (AMD EPYC)."]}}